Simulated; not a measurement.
{"series": "H in conducting borides, oxides and phosphides, between the sites", "what_changes": "the host", "about": "These values are gathered from the members' own records, and the series may have further members that aren't given here. A pair of members is compared in the methods that have both. The methods disagree on it if two put it in opposite orders, each by more than any stated margin, and it's otherwise too close to tell if one is within that margin. Signs are counted likewise. A percentage is null where the mean size is within the margin. Agreement between methods doesn't show that they're right.", "quantities": [{"quantity": "the static solution energy from the guest's element, in eV", "methods_and_checks": ["The guest's element is taken as H₂ gas. Calculated in VASP, in an ideal crystal, at r²SCAN's structures, which began from learned potentials' searches. The other methods are single points. We found no sound measurement for this sort of guest and host, so these values are unchecked."], "members": [{"member": "TiB₂", "r²SCAN": 1.54, "r²SCAN+rVV10": 1.5, "PBEsol": 1.24, "RPBE": 1.59}, {"member": "ZrB₂", "r²SCAN": 1.44, "r²SCAN+rVV10": 1.4, "PBEsol": 1.2, "RPBE": 1.52}, {"member": "NbB₂", "note": "Its own record lists a doubt.", "r²SCAN": 2.37, "r²SCAN+rVV10": 2.33, "PBEsol": 2.1, "RPBE": 2.39}, {"member": "MoP", "r²SCAN": 0.5, "r²SCAN+rVV10": 0.47, "PBEsol": 0.39, "RPBE": 0.67}, {"member": "RuO₂", "note": "Its own record lists a doubt.", "r²SCAN": -0.26, "r²SCAN+rVV10": -0.27, "PBEsol": -0.21, "RPBE": -0.04}, {"member": "HfB₂", "r²SCAN": 1.73, "r²SCAN+rVV10": 1.69, "PBEsol": 1.48, "RPBE": 1.81}, {"member": "TaB₂", "note": "Its own record lists a doubt.", "r²SCAN": 2.68, "r²SCAN+rVV10": 2.65, "PBEsol": 2.42, "RPBE": 2.67}, {"member": "IrO₂", "r²SCAN": 0.03, "r²SCAN+rVV10": 0.01, "PBEsol": 0.09, "RPBE": 0.27}], "agreement": {"margin": 0.03, "all methods": {"on_each_member's_sign": {"agree": 7, "disagree": 0, "too_close_to_tell": 1}, "on_each_pair's_order": {"agree": 28, "disagree": 0}}, "r²SCAN+rVV10 against r²SCAN": {"on_each_member's_sign": {"agree": 7, "disagree": 0, "too_close_to_tell": 1}, "on_each_pair's_order": {"agree": 28, "disagree": 0}, "mean_difference": -0.0313, "mean_absolute_difference_as_percent_of_the_mean_size": 2.4, "mean_absolute_difference_in_changes_between_members_as_percent_of_their_mean_size": 1.0}, "PBEsol against r²SCAN": {"on_each_member's_sign": {"agree": 7, "disagree": 0, "too_close_to_tell": 1}, "on_each_pair's_order": {"agree": 28, "disagree": 0}, "mean_difference": -0.165, "mean_absolute_difference_as_percent_of_the_mean_size": 14.6, "mean_absolute_difference_in_changes_between_members_as_percent_of_their_mean_size": 12.7}, "RPBE against r²SCAN": {"on_each_member's_sign": {"agree": 7, "disagree": 0, "too_close_to_tell": 1}, "on_each_pair's_order": {"agree": 28, "disagree": 0}, "mean_difference": 0.106, "mean_absolute_difference_as_percent_of_the_mean_size": 8.2, "mean_absolute_difference_in_changes_between_members_as_percent_of_their_mean_size": 8.6}}}, {"quantity": "the static migration barrier in the easiest direction, in eV", "methods_and_checks": ["Calculated in VASP, in an ideal crystal, at r²SCAN's structures, which began from learned potentials' searches. The other methods are single points. A check against measurements of hydrogen in compounds had too few cases for a verdict."], "members": [{"member": "TiB₂", "r²SCAN": 0.53, "r²SCAN+rVV10": 0.53, "PBEsol": 0.55, "RPBE": 0.5}, {"member": "ZrB₂", "r²SCAN": 0.5, "r²SCAN+rVV10": 0.5, "PBEsol": 0.49, "RPBE": 0.47}, {"member": "NbB₂", "note": "With vacancies in equilibrium, r²SCAN has at most about 10^-11 of the guests as interstitials at 400 °C. Its own record lists a doubt.", "r²SCAN": 0.38, "r²SCAN+rVV10": 0.39, "PBEsol": 0.41, "RPBE": 0.37}, {"member": "MoP", "r²SCAN": 1.44, "r²SCAN+rVV10": 1.44, "PBEsol": 1.28, "RPBE": 1.29}, {"member": "RuO₂", "note": "Its own record lists a doubt.", "r²SCAN": 0.9, "r²SCAN+rVV10": 0.89, "PBEsol": 0.76, "RPBE": 0.87}, {"member": "HfB₂", "r²SCAN": 0.57, "r²SCAN+rVV10": 0.57, "PBEsol": 0.55, "RPBE": 0.53}, {"member": "TaB₂", "note": "With vacancies in equilibrium, r²SCAN has at most about 10^-17 of the guests as interstitials at 400 °C. Its own record lists a doubt.", "r²SCAN": 0.42, "r²SCAN+rVV10": 0.43, "PBEsol": 0.43, "RPBE": 0.4}, {"member": "IrO₂", "r²SCAN": 0.94, "r²SCAN+rVV10": 0.93, "PBEsol": 0.8, "RPBE": 0.89}], "agreement": {"margin": 0.03, "all methods": {"on_each_member's_sign": {"agree": 8, "disagree": 0}, "on_each_pair's_order": {"agree": 24, "disagree": 0, "too_close_to_tell": 4}}, "r²SCAN+rVV10 against r²SCAN": {"on_each_member's_sign": {"agree": 8, "disagree": 0}, "on_each_pair's_order": {"agree": 27, "disagree": 0, "too_close_to_tell": 1}, "mean_difference": 0.0, "mean_absolute_difference_as_percent_of_the_mean_size": 0.7, "mean_absolute_difference_in_changes_between_members_as_percent_of_their_mean_size": 2.1}, "PBEsol against r²SCAN": {"on_each_member's_sign": {"agree": 8, "disagree": 0}, "on_each_pair's_order": {"agree": 25, "disagree": 0, "too_close_to_tell": 3}, "mean_difference": -0.0512, "mean_absolute_difference_as_percent_of_the_mean_size": 9.3, "mean_absolute_difference_in_changes_between_members_as_percent_of_their_mean_size": 23.0}, "RPBE against r²SCAN": {"on_each_member's_sign": {"agree": 8, "disagree": 0}, "on_each_pair's_order": {"agree": 24, "disagree": 0, "too_close_to_tell": 4}, "mean_difference": -0.045, "mean_absolute_difference_as_percent_of_the_mean_size": 6.3, "mean_absolute_difference_in_changes_between_members_as_percent_of_their_mean_size": 10.3}}}, {"quantity": "log₁₀ of a lone interstitial's diffusivity in m²/s, in the fastest direction at 400 °C, by transition-state theory with the guest's own vibrations", "methods_and_checks": ["Calculated in VASP, in an ideal crystal, at r²SCAN's structures, which began from learned potentials' searches. The other methods are single points. A check against measurements of hydrogen in compounds had too few cases for a verdict."], "members": [{"member": "TiB₂", "r²SCAN": -10.9, "r²SCAN+rVV10": -11.0, "PBEsol": -11.1, "RPBE": -10.8}, {"member": "ZrB₂", "r²SCAN": -10.2, "r²SCAN+rVV10": -10.3, "PBEsol": -10.2, "RPBE": -10.0}, {"member": "NbB₂", "note": "With vacancies in equilibrium, r²SCAN has at most about 10^-11 of the guests as interstitials at 400 °C. Its own record lists a doubt.", "r²SCAN": -9.6, "r²SCAN+rVV10": -9.6, "PBEsol": -9.8, "RPBE": -9.5}, {"member": "MoP", "r²SCAN": -16.2, "r²SCAN+rVV10": -16.2, "PBEsol": -15.0, "RPBE": -15.1}, {"member": "RuO₂", "note": "Its own record lists a doubt.", "r²SCAN": -11.9, "r²SCAN+rVV10": -11.8, "PBEsol": -10.8, "RPBE": -11.6}, {"member": "HfB₂", "r²SCAN": -11.1, "r²SCAN+rVV10": -11.1, "PBEsol": -11.0, "RPBE": -10.8}, {"member": "TaB₂", "note": "With vacancies in equilibrium, r²SCAN has at most about 10^-17 of the guests as interstitials at 400 °C. Its own record lists a doubt.", "r²SCAN": -9.7, "r²SCAN+rVV10": -9.8, "PBEsol": -9.8, "RPBE": -9.6}, {"member": "IrO₂", "r²SCAN": -12.1, "r²SCAN+rVV10": -12.0, "PBEsol": -11.1, "RPBE": -11.7}], "agreement": {"margin": 0.3, "all methods": {"on_each_member's_sign": {"agree": 8, "disagree": 0}, "on_each_pair's_order": {"agree": 21, "disagree": 0, "too_close_to_tell": 7}}, "r²SCAN+rVV10 against r²SCAN": {"on_each_member's_sign": {"agree": 8, "disagree": 0}, "on_each_pair's_order": {"agree": 25, "disagree": 0, "too_close_to_tell": 3}, "mean_difference": -0.0125, "mean_absolute_difference_as_percent_of_the_mean_size": 0.5, "mean_absolute_difference_in_changes_between_members_as_percent_of_their_mean_size": 4.3}, "PBEsol against r²SCAN": {"on_each_member's_sign": {"agree": 8, "disagree": 0}, "on_each_pair's_order": {"agree": 21, "disagree": 0, "too_close_to_tell": 7}, "mean_difference": 0.362, "mean_absolute_difference_as_percent_of_the_mean_size": 4.3, "mean_absolute_difference_in_changes_between_members_as_percent_of_their_mean_size": 31.0}, "RPBE against r²SCAN": {"on_each_member's_sign": {"agree": 8, "disagree": 0}, "on_each_pair's_order": {"agree": 25, "disagree": 0, "too_close_to_tell": 3}, "mean_difference": 0.325, "mean_absolute_difference_as_percent_of_the_mean_size": 2.8, "mean_absolute_difference_in_changes_between_members_as_percent_of_their_mean_size": 14.5}}}]}